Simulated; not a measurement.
{"formula": "MgHgCd2Se4", "space_group": "I-42m", "property": "second-order optical susceptibility", "method": {"name": "r²SCAN perturbation theory to third order, for the electrons at low frequency with the ions held, on the structure from r²SCAN+rVV10", "program": "The DFT code, with our own scripts for the figures over directions", "known_error": "In our tests on CdTe, ZnGeP₂, GaAs and ZnO, whose gaps in r²SCAN are under 1.5 eV, the largest entries were 1.2, 1.2, 1.35 and 3.2 times those measured with infrared light (ZnO's by Zu et al., arXiv:2304.14532), and a smaller entry was far rougher."}, "notes": ["The response has local fields but no excitons, and keeps r²SCAN's own gap, which is about 1.2 eV on its k-mesh, though a mesh can miss the band edges.", "d is half of χ⁽²⁾, in Voigt's notation with x, y and z along a, b and c. Symmetry, and Kleinman's at low frequency, gives the entries that aren't listed, and all change sign in the inverted crystal.", "A powder's d is Kurtz and Perry's root mean square over orientations, which ignores phase matching. The largest d is a size, without its sign.", "Miller's ratio is the powder's d over the cube of the mean linear susceptibility.", "A direction in square brackets is a lattice vector's.", "The tests that give the known error had no compound of Hg.", "The values leave out spin–orbit coupling.", "The remaining notes are on the crystal's structure and ground state.", "Without spin–orbit coupling, a narrow gap in r²SCAN+rVV10 of a compound of Sb, Te, Hg or Tl can be too wide as well as too narrow.", "With spin–orbit coupling a gap in r²SCAN+rVV10 is usually too narrow, so it needn't be nearer the real one than the gap without."], "values": {"powder_d_pm_per_V": 32.4, "largest_d_with_pump_and_harmonic_polarised_alike_pm_per_V": 44.2, "light_polarised_for_that_d": "along [221]", "d_pm_per_V": {"d14": 38.3}, "refractive_indices_for_light_polarised": {"across c": 2.545, "along c": 2.556}, "miller_ratio_pm_per_V": 0.195}, "structure": {"cell": {"a": 6.058, "c": 12.167}, "sites": [["Mg", "2a", 0, 0, 0], ["Hg", "2b", 0, 0, 0.5], ["Cd", "4d", 0, 0.5, 0.25], ["Se", "8i", 0.2424, 0.2424, 0.1233]], "relaxed_in": "r²SCAN+rVV10", "starting_structure": "a calculated one from the Alexandria database"}, "ground_state": {"method": "r²SCAN+rVV10", "program": "dft", "energy_above_hull_meV_per_atom": 18, "magnetic_order": "none"}, "run_times": {"this_property": ["r²SCAN DFPT Raman tensors and χ⁽²⁾ with their ground state (8 atoms, 4×4×4 k-mesh, 8×8×8 k-mesh for the density and further k-points of its own for the field's response): 7.2 min on 16 vCPUs (AMD EPYC)."]}}